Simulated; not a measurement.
{"formula": "MoMnFeAl", "space_group": "F-43m", "property": "relaxed structure and formation energy", "method": {"name": "r²SCAN", "program": "dft", "known_error": "On magnetic metals in our tests, it missed measured formation enthalpies by 0.08 eV per atom and volumes by 2% on average. Its competing phases and elements may have used any of our builds. Put on one zero, their energies agreed within 0.13 meV per atom in nine of ten, but about one magnetic run in fifty ended in another state."}, "notes": ["A learned potential took the relaxation's first steps, and DFT finished it. No distortion of lower symmetry was looked for, except any that an order of spins or orbitals brings, so the crystal may be unstable against one.", "The hull is built from a list of measured and predicted phases of these elements, in the same method. Most of those were relaxed by a learned potential and then loosely by DFT, which in a few left the potential's cell as it was.", "In our tests the cohesive energies of 22 transition metals missed by 0.4 eV per atom on average, and a compound carries its elements' errors in proportion.", "The states at the Fermi level are averaged over about 0.1 eV.", "Our list of phases has no other structure of this formula, so none was compared.", "r²SCAN puts the magnetic metals Cr, Fe and Co too low in energy beside many of their compounds, so one that has been made can seem unstable, most of all where that element is among its competing phases. In our tests, the formation energies of CoSb, Co₂P, Zr₂Co, HfCo₂, FeGe, FeSi and Cr₃Si lay about 0.1 to 0.2 eV per atom above measured ones, but those of Pt's alloys with Cr or Fe (CrPt₃, FePt, FePt₃ and Fe₃Pt) lay about as far below.", "r²SCAN can give a metal moments that are too large, or that the real one lacks, and can choose the wrong order."], "caution": "Some of these results are doubtful; see the notes after them.", "structure": {"cell": {"a": 5.987}, "sites": [["Mo", "4a", 0, 0, 0], ["Mn", "4c", 0.25, 0.25, 0.25], ["Fe", "4d", 0.75, 0.75, 0.75], ["Al", "4b", 0.5, 0.5, 0.5]], "relaxed_in": "r²SCAN", "before_relaxation": {"source": "a calculated one from the Alexandria database", "space_group": "F-43m", "cell": {"a": 5.857}, "sites": [["Mo", "4a", 0, 0, 0], ["Mn", "4c", 0.25, 0.25, 0.25], ["Fe", "4d", 0.75, 0.75, 0.75], ["Al", "4b", 0.5, 0.5, 0.5]]}}, "values": {"formation_energy_eV_per_atom": -0.111, "energy_above_hull_meV_per_atom": 99, "cohesive_energy_eV_per_atom": 4.39, "band_gap_eV": 0.0, "states_at_fermi_level_per_eV_per_atom": 0.36, "unenhanced_sommerfeld_coefficient_mJ_per_K2_per_mol_of_atoms": 0.85, "density_g_per_cm3": 7.23, "volume_Å3_per_atom": 13.41, "magnetic_order": "antiferromagnetic", "kind_of_order_is_decided_in_this_method": true, "net_moment_μB_per_formula_unit": 0.0, "dimensions_of_bonding": 3, "is_polar": false, "nearest_neighbours_Å": {"Mn–Al": 2.59, "Mo–Fe": 2.59, "Mo–Mn": 2.59}, "neighbours": {"Mo": "4 Mn at 2.59 Å, 4 Fe at 2.59 Å and 6 Al at 2.99 Å", "Mn": "4 Mo at 2.59 Å, 4 Al at 2.59 Å and 6 Fe at 2.99 Å", "Fe": "4 Mo at 2.59 Å, 4 Al at 2.59 Å and 6 Mn at 2.99 Å", "Al": "4 Mn at 2.59 Å, 4 Fe at 2.59 Å and 6 Mo at 2.99 Å"}, "lowest_mixture_of_other_formulas": [{"formula": "Fe3Al", "space_group": "R-3m", "share_of_atoms": 0.333, "formation_energy_eV_per_atom": -0.188, "structure_is_from": "our own calculations"}, {"formula": "Mn3Al", "space_group": "I4/mmm", "share_of_atoms": 0.333, "formation_energy_eV_per_atom": -0.186, "structure_is_from": "our own calculations"}, {"formula": "Mo3Al", "space_group": "Pm-3n", "share_of_atoms": 0.333, "formation_energy_eV_per_atom": -0.257, "structure_is_from": "the Materials Project"}], "energy_above_that_mixture_meV_per_atom": 99}, "notes_on_the_results": {"notes": ["The formation energy is relative to bcc Mo, antiferromagnetic δ-Mn (lower in r²SCAN than its usual form), ferromagnetic bcc Fe and fcc Al.", "In its magnetic order, a distortion strains the crystal by up to 0.3%, which is averaged out in the structure that is given."]}, "run_times": {"relaxation_and_ground_state": ["The learned potential PET-OMat, first guess at the structure, which DFT may not use (4 atoms): 8 s on 4 vCPUs (AMD EPYC).", "r²SCAN single point, 2 runs (4 atoms, spin-polarised): 7 s (8×8×8 k-mesh, light settings) and 8 s (6×6×6 k-mesh) on 4 vCPUs (Intel Xeon).", "r²SCAN relaxation (4 atoms, 9×9×9 k-mesh, spin-polarised, 5 steps): 16 s on 4 vCPUs (AMD EPYC).", "r²SCAN relaxation, 2 runs (spin-polarised): 10 s (4 atoms, 16×16×16 k-mesh, 4 steps) and 13 s (8 atoms, 360 k-points, 6 steps) on 16 vCPUs.", "r²SCAN single point, 10 runs (spin-polarised): from 8 s (4 atoms, 8×8×8 k-mesh, light settings) to 34 s (8 atoms, 810 k-points) on 4 vCPUs, summing to 2.8 min.", "r²SCAN single point with band energies (8 atoms, 810 k-points, bands at 207 k-points, spin-polarised): 20 s on 16 vCPUs (AMD EPYC).", "Together these used 25 vCPU-minutes."]}}